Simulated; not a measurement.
{"formula": "Mg3InGa3", "space_group": "C2/m", "property": "optical response and colour of a metal", "method": {"name": "r²SCAN", "program": "dft", "known_error": "In our tests on 21 metals, its reflectance near 633 nm missed the measured one by 4 percentage points in the median, but by 19 to 28 in copper, TiN and AuAl₂, and in an earlier test by 38 in VN."}, "notes": ["The spectrum is that of independent particles, without local fields or spin–orbit coupling. The free electrons' damping isn't calculated, but taken as 0.1 eV. The transitions between bands are smeared by 0.1 eV, and their lifetimes, which would smooth peaks and dips, are left out.", "A reflectance is a flat surface's at normal incidence, and the colour is that of its mirror reflection in daylight. They and ε are means over polarisations. The film is free-standing and has that mean ε, and the sunlight is AM1.5G. The sphere is far smaller than the wavelength, and a value for a range is a mean over photon energy.", "The lowest plasmon is taken as the first energy at which ε₁ rises through zero with an ε₂ under 2, or under 5 if that zero is sharp. The strongest peak of energy loss can lie far higher. Over 8 eV ε₁ often grazes zero, so the plasmon can be many eV wide, and another zero could have counted. Its energy hasn't been tested against measurement."], "structure": {"cell": {"a": 7.285, "b": 9.648, "c": 8.624, "beta": 102.74}, "sites": [["Mg", "4g", 0, 0.1901, 0], ["Mg", "4h", 0, 0.2182, 0.5], ["Mg", "4i", 0.3784, 0, 0.1234], ["In", "4i", 0.3143, 0, 0.5285], ["Ga", "4i", 0.0568, 0, 0.2515], ["Ga", "8j", 0.2573, 0.1478, 0.7932]], "relaxed_in": "r²SCAN", "starting_structure": "a calculated one from the Alexandria database"}, "values": {"unscreened_plasma_energy_of_free_electrons_eV": 4.47, "least_unscreened_plasma_energy_over_polarisations_eV": 3.82, "polarisation_of_plasmon_and_onset": "in the direction in which the crystal conducts best", "lowest_plasmon_eV": 12.57, "interband_onset_eV": null, "reflectance_percent": {"450 nm": 75, "550 nm": 73, "633 nm": 70, "650 nm": 70}, "permittivity_at_633_nm": {"ε1": -14, "ε2": 39}, "interband_ε2": {"0.5 eV": 86, "0.75 eV": 51, "1 eV": 50, "1.25 eV": 48, "1.5 eV": 50, "2 eV": 38, "3 eV": 14, "5 eV": 2.6}, "plasmonic_quality_−ε1/ε2_at_633_nm": 0.36, "colour_CIELAB": {"L*": 88, "a*": -1, "b*": -2, "C*": 2}, "sunlight_absorbed_by_an_opaque_piece_percent": 28, "daylight_through_a_10_nm_film_percent": 10, "width_of_hyperbolic_range_eV": 0.0, "absorption_of_a_small_sphere_in_water_um2_per_um3": {"400 to 700 nm": 7.8, "700 to 1350 nm": 2.9}, "mean_interband_ε2_from_800_to_2500_nm": 53}, "ground_state": {"method": "r²SCAN", "program": "dft", "energy_above_hull_meV_per_atom": 114, "magnetic_order": "none"}, "notes_on_the_results": {"notes": ["The free electrons' plasma energy is 4.47 eV (5.2 along b, 4.3 along a and 3.8 perpendicular to the ab plane). The plasmon is given for light polarised in the direction in which the crystal conducts best. With the transitions between bands, the lowest plasmon lies at 12.57 eV, where that polarisation's ε₁ rises through zero and ε₂, with the free electrons' part, is 0.11.", "For light polarised in the direction in which the crystal conducts best, the ε₂ of the transitions between bands is already over 1 at 0.3 eV, the lowest energy that is looked at, so no onset is given. A clear window, in which it stays under 1 just above the plasmon, is looked for only where the plasmon lies under 5 eV.", "At 633 nm, depending on the polarisation, the reflectance runs from 67 to 74%, a contrast of 7 points.", "The absorption of a small sphere of it in water has no strong, clear peak between 0.5 and 5 eV, but rises to 86 μm² per μm³ by 5 eV. The sphere's plasmon needs ε₁ near −3.5 and a small ε₂.", "From 0.77 eV to 1.75 eV, ε₁ is negative for one polarisation and positive for another. But to count as hyperbolic it has to be larger in size than ε₂ in both, and no such range is 0.05 eV wide. Within that stretch it comes nearest at 1.08 eV, where ε is −15 + 44i along b and 9.2 + 61i at 23° from c."]}, "run_times": {"this_property": ["r²SCAN single point with independent-particle optics (14 atoms, 245 k-points, 168 bands, k·p interpolation between the k-points): 47 s on 16 vCPUs (AMD EPYC)."]}}